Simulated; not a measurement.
{"formula": "SrFeN2", "space_group": "P2_1/c", "property": "relaxed structure and formation energy", "method": {"name": "r²SCAN", "program": "dft", "known_error": "On magnetic metals in our tests, it missed measured formation enthalpies by 0.08 eV per atom and volumes by 2% on average. Its competing phases and elements may have used any of our builds. Put on one zero, their energies agreed within 0.13 meV per atom in nine of ten, but about one magnetic run in fifty ended in another state."}, "notes": ["A learned potential took the relaxation's first steps, and DFT finished it. No distortion of lower symmetry was looked for, except any that an order of spins or orbitals brings, so the crystal may be unstable against one.", "The hull is built from a list of measured and predicted phases of these elements, in the same method. Most of those were relaxed by a learned potential and then loosely by DFT, which in a few left the potential's cell as it was.", "In our tests the cohesive energies of 22 transition metals missed by 0.4 eV per atom on average, and a compound carries its elements' errors in proportion.", "The states at the Fermi level are averaged over about 0.1 eV.", "A label such as N1 counts that element's sites, in the structure's order.", "r²SCAN can give a metal moments that are too large, or that the real one lacks, and can choose the wrong order."], "caution": "Some of these results are doubtful; see the notes after them.", "structure": {"cell": {"a": 5.918, "b": 7.936, "c": 5.48, "beta": 114.99}, "sites": [["Sr", "4e", 0.1743, 0.093, 0.3382], ["Fe", "4e", 0.4075, 0.6346, 0.4064], ["N", "4e", 0.2598, 0.0729, 0.9049], ["N", "4e", 0.3343, 0.6907, 0.0651]], "relaxed_in": "r²SCAN", "before_relaxation": {"source": "a guess, made by putting other elements into another crystal's structure, and relaxing or resizing it with learned potentials", "space_group": "P2_1/c", "cell": {"a": 5.962, "b": 7.671, "c": 5.61, "beta": 114.93}, "sites": [["Sr", "4e", 0.1717, 0.0866, 0.3302], ["Fe", "4e", 0.405, 0.6366, 0.4122], ["N", "4e", 0.2615, 0.0788, 0.9119], ["N", "4e", 0.3266, 0.698, 0.0801]]}}, "values": {"formation_energy_eV_per_atom": -0.562, "energy_above_hull_meV_per_atom": 40, "cohesive_energy_eV_per_atom": 4.57, "band_gap_eV": 0.0, "states_at_fermi_level_per_eV_per_atom": 0.22, "unenhanced_sommerfeld_coefficient_mJ_per_K2_per_mol_of_atoms": 0.51, "density_g_per_cm3": 4.88, "volume_Å3_per_atom": 14.58, "magnetic_order": "ferrimagnetic", "kind_of_order_is_decided_in_this_method": true, "net_moment_μB_per_formula_unit": 0.92, "dimensions_of_bonding": 3, "is_polar": false, "nearest_neighbours_Å": {"Fe–N": 1.78, "Sr–N": 2.55}, "neighbours": {"Sr": "8 N (6 at 2.55 to 2.93 and 2 at 3.36 Å) and 4 Fe (2 at 3.14, 1 at 3.29 and 1 at 3.35 Å) [2 more N at 3.75 to 3.81 Å]", "Fe": "4 N (1 at 1.78, 1 at 1.79 and 2 at 1.86 Å) and 1 Fe at 2.42 Å [FeN₄ tetrahedron, angles 99 to 119°]", "N1": "2 Fe at 1.86 Å (81° apart) and 4 Sr (1 at 2.63, 2 at 2.69 and 1 at 2.93 Å)", "N2": "2 Fe at 1.78 and 1.79 Å (135° apart) and 4 Sr (1 at 2.55, 1 at 2.84 and 2 at 3.36 Å)"}, "shortest_distances_of_other_pairs_Å": {"Sr–Sr": 3.56}, "lowest_mixture_of_other_formulas": [{"formula": "Sr3Fe3N5", "space_group": "P-1", "share_of_atoms": 0.688, "formation_energy_eV_per_atom": -0.65, "structure_is_from": "the Materials Project"}, {"formula": "SrFeN3", "space_group": "Cmcm", "share_of_atoms": 0.312, "formation_energy_eV_per_atom": -0.498, "structure_is_from": "Alexandria"}], "energy_above_that_mixture_meV_per_atom": 40}, "notes_on_the_results": {"notes": ["Through its 8 N, Sr shares faces with 3 Sr and 1 Fe, edges with 4 Sr and 3 Fe, and corners with 6 Sr and 7 Fe. Through its 4 N, Fe shares a face with 1 Sr, edges with 3 Sr and 1 Fe, and corners with 7 Sr and 2 Fe (Fe–N–Fe 135°).", "The formation energy is relative to fcc Sr (ferromagnetic in r²SCAN, unlike the real metal; the moments lower that metal by about 8 meV per Sr atom), ferromagnetic bcc Fe and N₂ molecules.", "Another structure of this formula, one from Alexandria in space group Cmce, lies 1 meV per atom below the crystal, which counts as a tie, and its volume is about 4% smaller.", "In its magnetic order, a distortion shifts atoms by up to 0.10 Å, which is averaged out in the structure that is given. Before that averaging, half of Fe has 4 N at 1.84 to 1.91 Å and half has 4 N at 1.73 to 1.83 Å.", "It has no gap, as the valence and conduction bands overlap, by at least 0.38 eV.", "Without a U, r²SCAN may turn an insulating nitride with moments into a metal: in our tests HSE06 opened a gap of over 0.3 eV in 12 of 40 such metals."]}, "run_times": {"relaxation_and_ground_state": ["The learned potential PET-OMat, first guess at the structure, which DFT may not use (16 atoms): 9 s on 4 vCPUs (Intel Xeon).", "r²SCAN single point, 13 runs (spin-polarised): from 26 s (16 atoms, 48 k-points) to 8.0 min (16 atoms, 400 k-points) on 4 vCPUs, summing to 45 min.", "r²SCAN single point, 36 runs: from 9 s (16 atoms, 192 k-points, light settings) to 49 s (32 atoms, 96 k-points, spin-polarised, light settings) on 16 vCPUs (AMD EPYC), summing to 16 min.", "r²SCAN relaxation, 12 runs (spin-polarised): from 40 s (16 atoms, 176 k-points, 8 steps) to 4.7 min (16 atoms, 400 k-points, 12 steps) on 16 vCPUs, summing to 25 min.", "r²SCAN relaxation, 3 runs (16 atoms, 168 k-points, spin-polarised): from 2.0 min (2 steps) to 6.8 min (8 steps) on 4 vCPUs, summing to 13 min.", "r²SCAN relaxation, 4 runs (16 atoms, 168 k-points, spin-polarised): from 6.3 min to 8.9 min (both of those: 8 steps) on 16 vCPUs, summing to 31 min.", "r²SCAN relaxation (16 atoms, 168 k-points, spin-polarised, 6 steps): 17 min on 4 vCPUs (Intel Xeon).", "r²SCAN single point, 3 runs (16 atoms, spin-polarised): from 4.0 min (48 k-points) to 9.0 min (192 k-points, light settings) on 4 vCPUs (Intel Xeon), summing to 21 min.", "r²SCAN single point with band energies (16 atoms, 400 k-points, bands at 304 k-points, spin-polarised): 4.5 min on 16 vCPUs (Intel Xeon).", "r²SCAN single point with band energies, 4 runs (16 atoms, 400 k-points, spin-polarised): from 3.9 min (bands at 20 k-points) to 7.0 min (bands at 10 k-points) on 4 vCPUs (Intel Xeon), summing to 22 min.", "Together these used 28 vCPU-hours."]}}